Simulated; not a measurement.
{"formula": "GaCl3", "space_group": "C2/m", "property": "Bader charges", "method": {"name": "r²SCAN+rVV10, with Bader's analysis of the density", "program": "our DFT code", "known_error": "In our tests on over 100 crystals, our DFT code's and VASP's mean charges of an element differed by 0.01 e in the median, and by about 0.3 e at most, in perchlorates, where our DFT code's match a calculation with all the electrons."}, "notes": ["A Bader charge is not an oxidation state: in a salt it's usually smaller, and in an alloy it also counts how the atoms share the space.", "Our own script averages the atoms' charges, and gives any maximum of the density on a bond between two like atoms of a non-metal or metalloid to those atoms.", "The remaining notes are on the crystal's structure and ground state.", "In a crystal of molecules, the gap in r²SCAN+rVV10 was typically 35 to 45% narrower than by G₀W₀ in our tests."], "structure": {"cell": {"a": 11.917, "b": 6.742, "c": 6.959, "beta": 125.58}, "sites": [["Ga", "4i", 0.1599, 1, 0.0875], ["Cl", "4g", 0, 0.2414, 0], ["Cl", "4i", 0.1937, 1, 0.8192], ["Cl", "4i", 0.3231, 1, 0.4498]], "relaxed_in": "r²SCAN+rVV10", "starting_structure": "a calculated one from the Materials Project"}, "values": {"mean_charges_e": {"Ga": 1.64, "Cl": -0.55}, "mean_basin_volumes_Å3": {"Ga": 10.9, "Cl": 32.7}}, "ground_state": {"method": "r²SCAN+rVV10", "program": "our DFT code", "energy_above_hull_meV_per_atom": 0, "magnetic_order": "none"}, "notes_on_the_results": {"notes": ["The basins leave out 4% of the cell, where the density is under 0.001 electrons per bohr³.", "The remaining notes are on the crystal's structure and ground state.", "The crystal's relaxation began in space group P-1 with 8 atoms in the primitive cell, and ended within 0.03 Å of the higher symmetry of space group C2/m."]}, "run_times": {"this_property": ["Our DFT code, r²SCAN+rVV10 single point with Bader charges (8 atoms, 6×6×6 k-mesh): 10 s on 16 vCPUs (AMD EPYC)."]}}